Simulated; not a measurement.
{"formula": "V5Fe2", "space_group": "C2/m", "property": "magnetic moments under pressure", "method": {"name": "r²SCAN, from cells of slightly less and more volume with the shape and atoms relaxed, at 0 K", "program": "dft", "known_error": "In our tests of r²SCAN on three strongly magnetic metals, the net moment's fall with pressure was within 12% of the measured one in two of them, but three times too small in YFe₂, and in 29 crystals whose d ln m/d ln V was 1 or more, another meta-GGA found no magnetic order in half, and typically differed by a factor of two in the rest."}, "notes": ["The remaining notes are on the crystal's structure and ground state.", "r²SCAN puts the magnetic metals Cr, Fe and Co too low in energy beside many of their compounds, so one that has been made can seem unstable, most of all where that element is among its competing phases.", "r²SCAN can give a metal moments that are too large, or that the real one lacks, and can choose the wrong order."], "values": {"log_moment_slope_with_log_volume": 4.42, "hydrostatic_bulk_modulus_GPa": 132}, "structure": {"cell": {"a": 9.273, "b": 2.961, "c": 6.538, "beta": 98.25}, "sites": [["V", "2a", 0, 0, 0], ["V", "4i", 0.1401, 0, 0.4289], ["V", "4i", 0.2846, 0, 0.8556], ["Fe", "4i", 0.4276, 0, 0.2869]], "relaxed_in": "r²SCAN", "starting_structure": "a calculated one from the Alexandria database"}, "ground_state": {"method": "r²SCAN", "program": "dft", "energy_above_hull_meV_per_atom": 18, "magnetic_order": "antiferromagnetic"}, "notes_on_the_results": {"notes": ["With 2% less and more volume (steps of 0.02 in ln V), and the shape and atoms relaxed, in the same magnetic order, the pressure changes by +2.78 and −2.49 GPa, which is a bulk modulus of 132 GPa. Each 1% of volume changes a by 0.28%, b by 0.34% and c by 0.39%, and the angles too.", "The integral of the spin density's size, which is 1.38 μB per atom, changes by −9.02% when squeezed and by +8.65% when stretched, so d ln m/d ln V is 4.42."]}, "run_times": {"this_property": ["r²SCAN relaxation in a fixed cell, 7 runs (14 atoms, 480 k-points, spin-polarised): from 39 s (2 steps) to 60 s (4 steps) on 16 vCPUs (AMD EPYC), summing to 5.8 min."]}}